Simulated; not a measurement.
{"formula": "CaPd", "space_group": "Pm-3m", "property": "phonon spectrum", "method": {"name": "harmonic phonons by finite displacements in r²SCAN", "program": "The DFT code for the forces and phonopy 4.13 for the interpolation, with our own scripts for the force constants and sums", "known_error": "In our tests on crystals that r²SCAN makes metals without moments, the entropy at 298 K was typically 2% from the measured one and at worst 13% too low (13 crystals), the highest optical frequency at Γ, without any longitudinal shift, typically 4% and at worst 14% (14), and the zone's boundary wasn't tested."}, "notes": ["The force constants are from frozen waves at 6 distinct wavevectors, on a superlattice that is at least 12 Å across.", "The electrons are smeared by 0.15 eV, which weakens any anomaly that comes from the Fermi surface.", "The sums over the modes are given whether or not the crystal survives to each temperature, and leave out anharmonicity, thermal expansion and the electrons' part.", "The k-points can move a metal's low modes far: in our tests a denser mesh raised one by half in one metal, and made a large imaginary one real in another.", "An instability that the Fermi surface causes between the calculated wavevectors could be missed, as could a weak one to a uniform strain.", "The Debye temperature is that of a Debye spectrum with the same mean frequency, and can lie far from the usual one, which rests on the sound waves.", "The dispersion's lines are in the reciprocal axes of the conventional cell, and run from Γ up to the wave that doubles the primitive cell. A point with * is interpolated, which is least sure for the lowest branches, and can make a real mode imaginary.", "The remaining notes are on the crystal's structure and ground state.", "A real form can lie above another if it is made at high pressure or temperature. DFT can also misrank two forms, as r²SCAN puts rutile above anatase, and hcp Co above bcc."], "structure": {"cell": {"a": 3.504}, "sites": [["Ca", "1a", 0, 0, 0], ["Pd", "1b", 0.5, 0.5, 0.5]], "relaxed_in": "r²SCAN", "starting_structure": "a calculated one from the Materials Project"}, "values": {"has_imaginary_modes": false, "highest_frequency_cm-1": 237, "optical_frequencies_at_gamma_cm-1": [156, 156, 156], "frequencies_at_zone_boundary_cm-1": {"M": [42, 42, 94, 113, 208, 208], "R": [70, 70, 70, 215, 215, 215], "X": [76, 88, 88, 119, 119, 237]}, "dispersion_cm-1": {"(ζ, 0, 0)": {"ζ = 0": [0, 0, 0, 156, 156, 156], "ζ = 1/8*": [26, 26, 43, 152, 152, 167], "ζ = 1/4*": [52, 52, 65, 143, 143, 197], "ζ = 3/8*": [73, 75, 75, 129, 129, 226], "ζ = 1/2": [76, 88, 88, 119, 119, 237]}, "(ζ, ζ, 0)": {"ζ = 0": [0, 0, 0, 156, 156, 156], "ζ = 1/8*": [27, 37, 62, 149, 163, 164], "ζ = 1/4": [38, 68, 81, 133, 183, 185], "ζ = 3/8*": [41, 62, 89, 117, 201, 203], "ζ = 1/2": [42, 42, 94, 113, 208, 208]}, "(ζ, ζ, ζ)": {"ζ = 0": [0, 0, 0, 156, 156, 156], "ζ = 1/8*": [37, 37, 73, 159, 161, 161], "ζ = 1/4*": [59, 59, 80, 177, 177, 178], "ζ = 3/8*": [66, 67, 67, 202, 202, 202], "ζ = 1/2": [70, 70, 70, 215, 215, 215]}}, "density_of_states": {"bin_width_cm-1": 20, "percent_of_modes": [0, 2, 17, 20, 12, 1, 7, 9, 8, 9, 13, 2]}, "mean_frequency_cm-1": 120, "mean_frequency_by_element_cm-1": {"Ca": 168, "Pd": 73}, "debye_temperature_of_the_mean_frequency_K": 231, "widest_gap_cm-1": 19, "branch_groups": [{"branches": 3, "range_cm-1": [0, 94], "kinetic_energy_percent": {"Pd": 93}}, {"branches": 3, "range_cm-1": [113, 237], "kinetic_energy_percent": {"Ca": 93}}], "zero_point_energy_meV_per_atom": 22.4, "vibrational_free_energy_meV_per_atom": {"50 K": 21, "100 K": 14, "200 K": -13, "298 K": -52, "600 K": -214, "1000 K": -490}, "vibrational_entropy_J_per_K_mol_atoms": {"50 K": 7.4, "100 K": 18.2, "200 K": 33.0, "298 K": 42.5, "600 K": 59.6, "1000 K": 72.3}, "isochoric_heat_capacity_J_per_K_mol_atoms": {"50 K": 11.7, "100 K": 19.1, "200 K": 23.1, "298 K": 24.1, "600 K": 24.7, "1000 K": 24.9}, "isochoric_specific_heat_at_298_K_J_per_g_K": 0.329, "mean_on_site_force_constant_N_per_m": {"Ca": 71, "Pd": 38}, "rms_displacement_along_one_axis_at_298_K_Å": {"Ca": 0.109, "Pd": 0.136}, "rms_displacement_along_one_axis_at_0_K_Å": {"Ca": 0.054, "Pd": 0.05}}, "ground_state": {"method": "r²SCAN", "program": "dft", "energy_above_hull_meV_per_atom": 11, "magnetic_order": "none"}, "notes_on_the_results": {"notes": ["The zone's boundary is listed only where a wave doubles the cell. The softest mode there has 94% of its kinetic energy on Pd. Pd moves furthest.", "The remaining notes are on the crystal's structure and ground state.", "The crystal lies 11 meV per atom above another structure of this formula, one built by analogy with a form of EuPd, in space group Cmcm."]}, "run_times": {"this_property": ["r²SCAN single point (2 atoms, 6,912 k-points): 9 s on 4 vCPUs (AMD EPYC).", "r²SCAN single point, 7 runs: from 22 s (2 atoms, 6,912 k-points) to 83 s (8 atoms, 1,728 k-points) on 16 vCPUs (AMD EPYC), summing to 4.7 min.", "phonopy, phonon spectrum and thermal properties from given force constants (2 atoms): 2 s on 4 vCPUs (AMD EPYC).", "phonopy, phonon density of states from given force constants (2 atoms): 2 s on 4 vCPUs (AMD EPYC).", "phonopy, phonon dispersion from given force constants (2 atoms): 1 s on 4 vCPUs (AMD EPYC).", "Together these used 76 vCPU-minutes."]}}